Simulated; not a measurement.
{"formula": "InAlTe3", "space_group": "Cc", "property": "large polarons", "method": {"name": "r²SCAN+rVV10, by Fröhlich's model and Feynman's solution of it, from the band masses, the Born charges and the vibrations at Γ, with the response to a field in r²SCAN", "program": "dft", "known_error": "In our tests on six simple semiconductors and halides, the electrons' coupling lay within 20% of the value that follows from measurements in five (listed by Devreese, arXiv:cond-mat/0004497) and was half of it in CuCl (whose measured phonon we took from memory), and holes, edges of d or f bands and compounds of Pb, Bi or Po weren't tested."}, "notes": ["Spin–orbit coupling is left out. Where an edge is made of the levels of In or Te, other than s levels, it can change that carrier's mass severalfold, and the other values change with the mass.", "Masses are in electron masses, at the polar phonons' energy from each band edge, and α is the Fröhlich coupling. The model leaves out short-range forces, which can trap a carrier whatever its α.", "Here k is in the reciprocal vectors of the cell that is given.", "The remaining notes are on the crystal's structure and ground state.", "The gap in r²SCAN+rVV10 is typically 20 to 30% too narrow, by our tests.", "With spin–orbit coupling a gap in r²SCAN+rVV10 is usually too narrow, so it needn't be nearer the real one than the gap without."], "caution": "Some of these results are doubtful; see the notes after them.", "values": {"electron_frohlich_coupling": 0.521, "electron_polaron_binding_meV": 9.9, "electron_polaron_mass_m_e": 0.3, "hole_frohlich_coupling": null, "hole_polaron_binding_meV": null, "hole_polaron_mass_m_e": null, "mean_longitudinal_polar_phonon_meV": 19}, "structure": {"cell": {"a": 7.405, "b": 13.027, "c": 7.349, "beta": 106.73}, "sites": [["In", "4a", 0, 0.2481, 0], ["Al", "4a", 0.0296, 0.4167, 0.5079], ["Te", "4a", 0.3629, 0.0712, 0.6335], ["Te", "4a", 0.3873, 0.4259, 0.6466], ["Te", "4a", 0.4001, 0.2603, 0.0996]], "relaxed_in": "r²SCAN+rVV10", "starting_structure": "a calculated one, made by putting other elements into a structure from the Materials Project or the Crystallography Open Database and relaxing it with the learned potential PET-OMat"}, "ground_state": {"method": "r²SCAN+rVV10", "program": "dft", "energy_above_hull_meV_per_atom": 0, "magnetic_order": "none"}, "notes_on_the_results": {"notes": ["ε∞ is 8.24 and ε₀ is 11.6, and 1/ε∞ − 1/ε₀, as a mean over directions, is 0.0347. The longitudinal polar modes that screen most lie between 7 and 44 meV. One mean stands for them only roughly.", "Electrons, at a point near k = (0.34, 1, −0.33): the conductivity mass is 0.27, and α uses ⟨√m⟩² = 0.28. Summed over the polar modes, α is 0.52, and with a mean phonon of 19 meV the length √(ħ/2mω) is 27.1 Å. The polaron is bound by 9.9 meV, and its mass is 0.30.", "Holes, at Γ: the conductivity mass is 0.63, and α uses ⟨√m⟩² = 1.3. Summed over the polar modes, α is 1.04, and with a mean phonon of 20 meV the length √(ħ/2mω) is 12.1 Å. The polaron is bound by 21.1 meV, and its mass is 0.99. With the band's anisotropy, the coupling adds to the polaron's mass, to first order, as α = 2.38 would in a round band. By direction and band, the masses run from about 0.15 to 240 or more, so one mass stands for them only roughly. The conductivity mass and the polaron's mass are unsure, since they depend on how the band is interpolated and averaged between the calculated directions. The band is no ellipsoid, and by a rough estimate its warping could change the polaron's mass by over a fifth. None of these numbers for the holes counts as a value, since in some directions their band turns back short of the energy at which its mass is fitted, so that the fitted masses jump from one direction to the next, and since in r²SCAN+rVV10 another valley, or a flat stretch of the band, lies within 0.05 eV of their edge, and the model leaves that out.", "Each band within 0.12 eV of an edge is calculated out to 0.4 Å⁻¹ from it, and interpolated smoothly between the calculated directions. The conductivity mass is from the carriers' mean squared speed in those bands, by Boltzmann's weights. Their kT is set to two fifths of the phonons' energy, so that a parabolic band's current would be carried at that energy.", "For the coupling and the range of masses, a band is taken as a parabola in each direction, which understates α and the polaron's mass where it flattens further out. Where it doesn't reach the phonons' energy, the parabola is fitted where it comes nearest to that, and is rough. In the coupling, a split-off band counts by its Boltzmann factor at 300 K, or is left out if it's over 0.04 eV away and flat in some direction. A polaron's mass is the conductivity mass times the factor that Feynman's whole solution gives for the ellipsoid that best fits its band.", "With so narrow a calculated gap, ε∞ and a light band's mass can be far off, and the polarons' values with them."]}, "run_times": {"this_property": ["r²SCAN+rVV10 finite-difference Γ-point phonons with their ground state (10 atoms, 45 k-points): 2.2 min on 16 vCPUs (Intel Xeon).", "r²SCAN DFPT permittivity and Born charges with their ground state (10 atoms, 45 k-points, 5×5×5 k-mesh for the density and further k-points of its own for the field's response): 5.2 min on 4 vCPUs (Intel Xeon 6975P-C).", "r²SCAN+rVV10 single point with band energies, 2 runs (10 atoms, 3×3×3 k-mesh): 24 s (bands at 197 k-points) and 48 s (bands at 105 k-points) on 16 vCPUs (Intel Xeon).", "r²SCAN+rVV10 single point with band energies, 4 runs (10 atoms, 3×3×3 k-mesh): from 12 s to 18 s (both of those: bands at 5 k-points) on 4 vCPUs (Intel Xeon), summing to 62 s.", "Together these used 79 vCPU-minutes."]}}